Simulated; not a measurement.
{"formula": "Mg2Pt3In", "space_group": "Cmmm", "property": "orbital make-up of the electronic states", "method": {"name": "r²SCAN, with Löwdin's projections of the states", "program": "our DFT code", "known_error": "In our tests on 61 crystals, our DFT code and VASP agreed within 0.05 eV on a centre and 1 point on a share nine times in ten, but another choice of orbitals often changes a share by 10 to 60% of itself, and typically moves a centre by 0.1 eV, or by 0.3 for an early metal's d and 0.7 for a metal's p."}, "notes": ["Our DFT code projects the states on free atoms' orbitals, made orthogonal by Löwdin's method, and our own script averages over energy, so counts and shares are approximate.", "A shell's centre is the mean energy of the middle 80% of its filled states, over all its element's atoms, and its marks are the means around their 10% and 90% points. Its count includes its share of the bonds, so a formally empty shell has one too.", "Energies are from the Fermi level, and states are counted down to −12 eV, or −17 for In 5s and In 5p. A shell may have gaps between its marks, so its centre is a mean and needn't be a level. Weight in a distant band can pull a mark far out, and the centre too.", "Densities of states are of both spins, and are converged to about 5%, except beside narrow peaks and in dips. Those at the Fermi level are averaged over about 0.1 eV, so beside a steep edge they take in its tail.", "The rest of the states lies in shells that aren't named, such as most elements' outer s, or in no orbital, as between the atoms. Most metals' empty p shells aren't projected on, so their neighbours' counts and shares take in part of that weight.", "These states are calculated without spin–orbit coupling, which would split In 5p and Pt 5d."], "values": {"filled_shells": {"Pt 5d": {"electrons_per_atom": 9.2, "centre_eV": -3.53, "lower_mark_eV": -5.2, "upper_mark_eV": -2.0}, "In 5s": {"electrons_per_atom": 1.3, "centre_eV": -6.83, "lower_mark_eV": -9.4, "upper_mark_eV": -1.5}, "In 5p": {"electrons_per_atom": 2.5, "centre_eV": -4.33, "lower_mark_eV": -7.4, "upper_mark_eV": -0.8}}, "states_at_the_fermi_level_per_eV_per_atom": 0.2, "mean_states_per_eV_per_atom_in_ranges_from_the_fermi_level": {"−1.5 to 0 eV": 0.26, "−0.3 to 0 eV": 0.2, "0 to 0.3 eV": 0.2, "0 to 1.5 eV": 0.3}, "shares_at_the_fermi_level_percent": {"Pt 5d": 32, "In 5p": 26, "In 5s": 6, "the rest": 36}, "states_at_the_fermi_level_per_eV_per_atom_of_its_element": {"Pt 5d": 0.13, "In 5s": 0.072, "In 5p": 0.3}}, "structure": {"cell": {"a": 4.18, "b": 12.57, "c": 3.693}, "sites": [["Mg", "4i", 0, 0.3312, 0], ["Pt", "2c", 0.5, 0, 0.5], ["Pt", "4j", 0, 0.169, 0.5], ["In", "2a", 0, 0, 0]], "relaxed_in": "r²SCAN", "starting_structure": "a calculated one from the Alexandria database"}, "ground_state": {"method": "r²SCAN", "program": "our DFT code", "energy_above_hull_meV_per_atom": 7, "magnetic_order": "none"}, "notes_on_the_results": {"notes": ["Within 1.5 eV of the Fermi level the density of states, per eV and atom and averaged over about 0.1 eV, is highest (0.49) at +0.60 eV. It stays above half of that from +0.38 to +1.48 eV. Within 1.5 eV of the Fermi level it is lowest (0.20) at the Fermi level."]}, "run_times": {"this_property": ["Our DFT code, r²SCAN single point with density of states (6 atoms, 810 k-points, 5,202-point k-mesh for the density of states): 22 s on 16 vCPUs (AMD EPYC)."]}}